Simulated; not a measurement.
{"formula": "BaCdGe", "space_group": "P6_3/mmc", "property": "Seebeck coefficient against doping and temperature", "of": {"carriers": "holes"}, "method": {"name": "Boltzmann equation at a constant relaxation time, on HSE06's bands with spin–orbit coupling, as our own script fitted them to its levels and r²SCAN's", "program": "The DFT code and BoltzTraP2 26.3.1", "known_error": "In our tests on five undoped semimetals at 300 K, it had the wrong sign in two, and missed the measured coefficients by 8 to 79 μV/K, while it gave another, Fe₂VAl, a false gap of about 1 eV. In later tests with the DFT code on ScAs and WSi₂, whose bands overlap by over 1 eV, it had the right signs, and missed their small coefficients by up to 7 μV/K. Our only test on a doped crystal whose bands overlap by over 0.1 eV in r²SCAN was Cu₃SbSe₄, which is really a semiconductor, and there it missed measured coefficients by up to 370 μV/K. Our checks add no k-points between the lines that a note describes, so a value can occasionally be off by several times what they show, above all where many bands cross near an edge, as in a supercell."}, "notes": ["Each mass is that of one parabolic band with as many holes and the same conductivity or Seebeck coefficient. Those are of the holes alone, and count the undoped crystal's own among them.", "The values without an axis are for grains of all orientations side by side.", "While one sign of carrier conducts, the coefficient depends on how the relaxation time changes with energy, and not on its length. The second set of values has scattering in proportion to the density of states, which in doped crystals missed measurements by more, nearly always falling short, and sometimes had the wrong sign. Among undoped semimetals it had the measured sign in CoSi, NbP, NbAs, TaAs and ScAs, but on r²SCAN's bands not in Fe₂VAl.", "Doping only moves the Fermi level in the static crystal's bands, which is crude at 10²¹ per cm³. Phonon drag and polarons are left out, and whether the crystal can be so doped or so heated isn't calculated."], "caution": "Some of these results are doubtful; see the notes after them.", "structure": {"cell": {"a": 4.696, "c": 9.612}, "sites": [["Ba", "2a", 0, 0, 0], ["Cd", "2c", "1/3", "2/3", 0.25], ["Ge", "2d", "1/3", "2/3", 0.75]], "relaxed_in": "r²SCAN", "starting_structure": "a measured one from the Crystallography Open Database"}, "values": {"net_doping_per_cm3": [1e+18, 1e+19, 1e+20, 1e+21], "seebeck_coefficient_microvolt_per_K": {"300 K": [-10, -5, 38, null], "600 K": [1, 6, 47, null], "900 K": [7, 11, 43, 51]}, "seebeck_coefficient_with_scattering_by_density_of_states_microvolt_per_K": {"300 K": [79, 80, 35, null], "600 K": [77, 75, 52, null], "900 K": [69, 68, 53, -29]}, "seebeck_coefficient_by_axis_microvolt_per_K": {"a": {"300 K": [-5, -1, 39, null], "600 K": [8, 13, 51, null], "900 K": [15, 18, 49, 50]}, "c": {"300 K": [-45, -40, 26, null], "600 K": [-54, -48, 12, null], "900 K": [-56, -52, -9, null]}}, "conductivity_over_relaxation_time_1e18_per_ohm_m_s": {"300 K": [10, 10, 13, null], "600 K": [14, 14, 16, null], "900 K": [18, 18, 20, 58]}, "conductivity_over_relaxation_time_by_axis_1e18_per_ohm_m_s": {"a": {"300 K": [14, 14, 18, null], "600 K": [18, 18, 22, null], "900 K": [24, 24, 27, 81]}, "c": {"300 K": [3.6, 3.5, 3.6, null], "600 K": [4.7, 4.6, 4.5, null], "900 K": [6.1, 6.0, 5.8, null]}}, "undoped_seebeck_coefficient_microvolt_per_K": {"300 K": -10, "600 K": 1, "900 K": 7}, "undoped_seebeck_coefficient_with_scattering_by_density_of_states_microvolt_per_K": {"300 K": 79, "600 K": 77, "900 K": 69}, "undoped_seebeck_coefficient_by_axis_microvolt_per_K": {"a": {"300 K": -6, "600 K": 8, "900 K": 15}, "c": {"300 K": -46, "600 K": -54, "900 K": -57}}, "undoped_conductivity_over_relaxation_time_1e18_per_ohm_m_s": {"300 K": 10, "600 K": 14, "900 K": 18}, "undoped_conductivity_over_relaxation_time_by_axis_1e18_per_ohm_m_s": {"a": {"300 K": 14, "600 K": 18, "900 K": 24}, "c": {"300 K": 3.6, "600 K": 4.7, "900 K": 6.1}}, "undoped_carriers_of_each_sign_per_cm3": {"300 K": 5.5e+19, "600 K": 7.8e+19, "900 K": 1.1e+20}, "fermi_level_below_the_valence_band_top_eV": {"300 K": [0.27, 0.27, 0.34, null], "600 K": [0.29, 0.3, 0.36, null], "900 K": [0.32, 0.32, 0.38, 0.77]}, "conductivity_mass_in_electron_masses": {"300 K": [0.22, 0.22, 0.23, null], "600 K": [0.23, 0.23, 0.24, null], "900 K": [0.25, 0.25, 0.27, 0.48]}, "seebeck_mass_in_electron_masses": {"300 K": [0.31, 0.31, 0.35, null], "600 K": [0.33, 0.33, 0.36, null], "900 K": [0.35, 0.36, 0.37, 0.58]}, "highest_power_factor_over_relaxation_time_1e10_W_per_m_K2_s": {"300 K": 2.5, "600 K": 7.4, "900 K": 15}, "doping_at_that_power_factor_per_cm3": {"300 K": 2e+20, "600 K": 2e+20, "900 K": 1e+21}, "seebeck_coefficient_at_that_power_factor_microvolt_per_K": {"300 K": 37, "600 K": 54, "900 K": 51}, "overlap_of_these_bands_eV": 0.3}, "ground_state": {"method": "r²SCAN", "program": "dft", "energy_above_hull_meV_per_atom": 0, "magnetic_order": "none"}, "notes_on_the_results": {"notes": ["The bands are r²SCAN's, corrected by a fit to HSE06's own levels at 52 k-points. Near the edges the fit misses a point that is left out of it by about 11 meV, on average.", "The bands have an overlap of 0.30 eV, against an overlap of 0.40 eV in r²SCAN with spin–orbit coupling. A narrow gap or an overlap can change much with the method, and these results with it.", "Within 0.3 eV of their top, the valence bands have maxima at Γ (one valley) and at Γ (one valley, 0.20 eV lower).", "The sums count the calculated bands' states within 1.2 eV of the band edges, with BoltzTraP2's limit on the Fermi function's argument (fd._FD_XMAX) set to 60. For the second set, our script finds the mean squared velocity at each energy in bins of 0.005 meV, on up to eight randomly shifted k-meshes.", "BoltzTraP2 interpolated the bands from 599 k-points that symmetry leaves distinct, and misses further points near the edges by about 4 meV. The crystal's lattice planes lie up to 9.6 Å apart, so each k-point near a band edge was put on a line of 16 across the zone, at right angles to those planes. As a check, the sums were repeated with lines of half as many, and with a Fourier series that is smoother from one line to the next, and on a coarser mesh of the interpolated bands, each time with other random shifts. That changes the given tables of Seebeck coefficients and conductivities by 3% or less, with a coefficient's size taken as at least 86 μV/K and at most 500. Any that it changes by over 5%, or doesn't give, is null, as is an axis's coefficient wherever its conductivity is. So is any mass or power factor that rests on one, or itself changes by over 10%, or whose best doping isn't settled.", "If the real crystal has a gap, even HSE06 may leave it too narrow or closed, since the structure was relaxed without one, which can move the bonds that set it.", "The undoped crystal's own electrons and holes change the coefficient by 10 μV/K or more up to 10¹⁹ per cm³ at 300 K, up to 10²⁰ at 600 K and up to 10²⁰ at 900 K, and the second set's often at heavier doping and lower temperature too. Those values, of which some even have their sign reversed, hang on the overlap, and on giving electrons and holes the same relaxation time.", "The undoped values hang on the overlap, and the coefficient above all on the assumption that electrons and holes have the same relaxation time. At 300 K the two sets disagree even in its sign, so the bands alone don't settle it.", "A Seebeck coefficient is also null where the Fermi level would lie over 0.5 eV beyond the overlap, which wasn't calculated.", "The highest power factor is sought among the dopings of 10¹⁷ to 10²¹ per cm³ that give the coefficient the carriers' own sign, and leave the Fermi level within 0.5 eV of the overlap. At 900 K it is still rising at one of those limits. At 300, 600 and 900 K its coefficient is under 100 μV/K in size, so the carriers' own conduction of heat would leave a poor thermoelectric.", "The remaining notes are on the crystal's structure and ground state.", "Only estimates put some other structures of this formula higher, so one may still be lower. They rest partly on a stored DFT result in the DFT code's r²SCAN+rVV10, shifted by a fit to the scale of the DFT code's r²SCAN, and partly on a structure that a learned potential relaxed, and DFT didn't."]}, "run_times": {"this_property": ["r²SCAN+SOC single point with band energies, 8 runs (6 atoms, 405 k-points): from 9 s (bands at 7 k-points) to 22 s (bands at 117 k-points) on 16 vCPUs (AMD EPYC), summing to 2.2 min.", "Gaussian-process model of a hybrid's correction to the bands, 4 runs: 2 to 3 s each on 4 vCPUs (AMD EPYC), summing to 9 s.", "HSE06+SOC single point with band energies, 3 runs (6 atoms, 32 k-points, light settings): from 1.7 min to 1.9 min (both of those: bands at 13 k-points) on 16 vCPUs (AMD EPYC), summing to 5.3 min.", "r²SCAN+SOC single point with band energies, 2 runs (6 atoms, 405 k-points, bands at 134 k-points): 59 to 67 s each on 16 vCPUs (Intel Xeon).", "BoltzTraP2, band interpolation and Boltzmann transport, 4 runs (6 atoms, 8 bands): from 23 s (599 irreducible k-points) to 45 s (539 irreducible k-points) on 4 vCPUs (AMD EPYC), summing to 2.5 min.", "BoltzTraP2, band interpolation and search for valleys (6 atoms, 8 bands, 337 irreducible k-points): 19 s on 4 vCPUs (AMD EPYC).", "Together these used 2.8 vCPU-hours."]}}